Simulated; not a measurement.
{"formula": "LiBr", "space_group": "Fm-3m", "property": "the elastic constants, and the bulk, shear and Young's moduli", "method": {"name": "small strains, starting from the crystal as relaxed in BEEF-vdW", "program": "VASP 6.6.1", "run_in": "BEEF-vdW", "as_run": ["VASP strained the relaxed crystal, in BEEF-vdW."], "in_general": "The cell is strained slightly along each independent direction, its atoms are relaxed, and the elastic constants are read from the stresses, in the ground state's own method and magnetic order. The moduli are Hill's means for a dense polycrystal at 0 K. They say how a perfect crystal gives at first, and nothing of when it yields or breaks. Our DFT code, VASP or ABINIT gives the forces and stresses, and our own scripts fit the constants to them. Outside our DFT code they also relax the atoms, and they correct VASP's stress for its cutoff."}, "notes": ["VASP strained the relaxed crystal, in BEEF-vdW."], "values": {"bulk_modulus_in_GPa": 27, "shear_modulus_in_GPa": 17, "Young's_modulus_in_GPa": 42}, "structure": {"cell": {"a": 5.514}, "sites": [["Li", "4a", 0, 0, 0], ["Br", "4b", 0.5, 0.5, 0.5]], "relaxed_in": "BEEF-vdW", "starting_structure": "a measured one from the Crystallography Open Database"}, "notes_on_the_results": {"notes": ["Elastic constants in GPa (atoms relaxed under strains of about 1%): C₁₁ = 43.8, C₁₂ = 18.2, C₄₄ = 20.4.", "A polycrystal, by Hill's mean: bulk modulus 26.7 GPa, shear modulus 16.9 GPa, Young's modulus 41.9 GPa, Poisson's ratio 0.24."]}, "run_times": {"this_calculation": ["The learned potential PET-OMat, finite-difference Hessian to precondition DFT's relaxation, 2 runs (2 atoms): 1 s each on 4 vCPUs (AMD EPYC).", "VASP, BEEF-vdW relaxation in a fixed cell for the elastic constants, 2 runs (2 atoms, 432 k-points, 1 step): 15 to 16 s each on 16 vCPUs (AMD EPYC).", "Together these used 8.4 vCPU-minutes."]}}